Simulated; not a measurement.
{"formula": "TiCu2Zn", "space_group": "P4/mmm", "property": "plasma frequency and Fermi velocity", "method": {"name": "r²SCAN", "program": "The DFT code and BoltzTraP2 26.3.1", "known_error": "In our tests on 28 metals, its plasma frequencies missed the measured ones by 13% in the median and were mostly too high, most of all in the magnets Fe and FeSn, at 1.7 and 2.6 times the measured."}, "notes": ["BoltzTraP2 interpolated the bands from 845 irreducible k-points. The sums over the Fermi surface are at 300 K, without spin–orbit coupling. The plasma frequency is Drude's, unscreened. All electrons are taken to have one mean free path λ, which isn't calculated. Correlations that make electrons heavier are left out.", "These are the figures of the magnetic order that is given, and can change much with that order.", "The remaining notes are on the crystal's structure and ground state.", "r²SCAN can give a metal moments that are too large, or that the real one lacks, and can choose the wrong order."], "values": {"plasma_frequency_eV": 6.39, "rms_fermi_velocity_1e5_m_per_s": 6.29, "resistivity_times_mean_free_path_1e-16_ohm_m2": 8.06, "lowest_plasma_frequency_eV": 5.63, "highest_plasma_frequency_eV": 6.74, "resistivity_times_mean_free_path_along_best_axis_1e-16_ohm_m2": 7.4, "resistivity_times_mean_free_path_along_worst_axis_1e-16_ohm_m2": 9.8, "spin_polarisation_of_current_percent": 0}, "structure": {"cell": {"a": 2.818, "c": 6.726}, "sites": [["Ti", "1a", 0, 0, 0], ["Cu", "2h", 0.5, 0.5, 0.2688], ["Zn", "1b", 0, 0, 0.5]], "relaxed_in": "r²SCAN", "starting_structure": "a calculated one from the Open Quantum Materials Database"}, "ground_state": {"method": "r²SCAN", "program": "dft", "energy_above_hull_meV_per_atom": 75, "magnetic_order": "ferromagnetic"}, "notes_on_the_results": {"notes": ["The plasma frequency is 6.74 eV in the ab plane and 5.63 along c, with a root mean square of 6.39.", "The resistivity times λ is 7.40 × 10⁻¹⁶ Ω m² in the ab plane and 9.80 along c, with a harmonic mean of 8.06.", "The mean plasma frequency is 4.52 eV for the majority spin and 4.52 eV for the minority spin, which add in squares. In these sums the two spins have 0.33 and 0.20 states per eV and atom, with root-mean-square velocities of 5.65 and 7.22 × 10⁵ m/s. With one relaxation time, the current's spin polarisation is 0%.", "The remaining notes are on the crystal's structure and ground state.", "The crystal lies 75 meV per atom above another structure of this formula, one from the Materials Project in space group Fm-3m."]}, "run_times": {"this_property": ["r²SCAN single point with band energies, 5 runs (4 atoms, 4,608 k-points, spin-polarised): from 8 s (bands at 355 k-points) to 22 s (bands at 845 k-points) on 16 vCPUs, summing to 71 s.", "BoltzTraP2, band interpolation and Boltzmann transport, 3 runs (4 atoms, 9 bands): from 19 s (135 irreducible k-points) to 23 s (845 irreducible k-points) on 4 vCPUs (AMD EPYC), summing to 64 s.", "Together these used 23 vCPU-minutes."]}}